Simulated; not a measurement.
{"formula": "Ba2PdAl", "space_group": "R3m", "property": "magnetic moments under pressure", "method": {"name": "r²SCAN+rVV10, from cells of slightly less and more volume with the shape and atoms relaxed, at 0 K", "program": "dft", "known_error": "In our tests of r²SCAN on three strongly magnetic metals, the net moment's fall with pressure was within 12% of the measured one in two of them, but three times too small in YFe₂, and in 29 crystals whose d ln m/d ln V was 1 or more, another meta-GGA found no magnetic order in half, and typically differed by a factor of two in the rest."}, "notes": ["Its molecules, chains or layers are only weakly bound to one another, so the modulus, and any slope per GPa, is rough.", "The remaining notes are on the crystal's structure and ground state.", "r²SCAN+rVV10 can give a metal moments that are too large, or that the real one lacks, and can choose the wrong order."], "caution": "The crystal's structure or ground state is in some doubt; see the notes after the results.", "structure": {"cell": {"a": 4.472, "c": 26.468}, "sites": [["Ba", "3a", 0, 0, 0], ["Ba", "3a", 0, 0, 0.1713], ["Pd", "3a", 0, 0, 0.4189], ["Al", "3a", 0, 0, 0.7524]], "relaxed_in": "r²SCAN+rVV10", "starting_structure": "a calculated one from the Alexandria database"}, "values": {"log_moment_slope_with_log_volume": -1.57, "hydrostatic_bulk_modulus_GPa": 15.1}, "ground_state": {"method": "r²SCAN+rVV10", "program": "dft", "energy_above_hull_meV_per_atom": 38, "magnetic_order": "ferromagnetic", "kind_of_order_is_decided_in_this_method": false}, "notes_on_the_results": {"notes": ["With 2% less and more volume (steps of 0.02 in ln V), and the shape and atoms relaxed, in the same magnetic order, the pressure changes by +0.31 and −0.29 GPa, which is a bulk modulus of 15.1 GPa. Each 1% of volume changes a by 0.25% and c by 0.51%.", "The integral of the spin density's size, which is 0.26 μB per atom, changes by +3.05% when squeezed and by −3.25% when stretched, so d ln m/d ln V is −1.57. The net moment changes by +0.036 and −0.029 μB per formula unit.", "The remaining notes are on the crystal's structure and ground state.", "The magnetic order is undecided, since no order with opposed spins was tried."]}, "run_times": {"this_property": ["r²SCAN+rVV10 relaxation in a fixed cell, 5 runs (4 atoms, 1,350 k-points, spin-polarised): from 16 s (1 step) to 51 s (4 steps) on 16 vCPUs (AMD EPYC), summing to 2.8 min."]}}